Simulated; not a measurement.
{"formula": "LaBiCu2O2S2", "space_group": "P4mm", "property": "elastic stiffness", "method": {"name": "r²SCAN, from the stresses under strains of about 1% with the atoms relaxed, at 0 K", "program": "dft", "known_error": "In our tests of r²SCAN on semiconductors and insulators without moments, the bulk modulus was typically 6% from the measured one (167 crystals), and the shear modulus 4%, mostly too high (57)."}, "notes": ["The constants are the independent ones, in Voigt's notation, with x along a and y in the plane of a and b.", "The first three moduli are a polycrystal's, as Hill's means of Reuss's and Voigt's bounds, and they give the sound speeds and the Debye temperature. The hydrostatic bulk modulus is a single crystal's, in the limit of zero pressure. The minimum conductivity is Cahill's estimate of what vibrations alone would carry in the same solid fully disordered, at high temperature, and isn't the crystal's.", "An elastically stable crystal can still have unstable vibrations.", "The values leave out spin–orbit coupling.", "The remaining notes are on the crystal's structure and ground state.", "r²SCAN binds monovalent Cu in oxides too weakly against divalent Cu and the metal, by about 0.1 eV for each Cu atom in our test against measurement. So it makes Cu₂O unstable against CuO and Cu, though the real one is stable.", "The ground state's two gaps alone don't show whether spin–orbit coupling has inverted the bands.", "r²SCAN puts Cu's and Ag's filled d levels too high, so such a compound's gap is typically 0.6 to 1.1 eV too narrow, and can close.", "With spin–orbit coupling a gap in r²SCAN is usually too narrow, unless the bands are inverted, so it needn't be nearer the real one than the gap without."], "structure": {"cell": {"a": 3.924, "c": 8.579}, "sites": [["La", "1a", 0, 0, 0], ["Bi", "1b", 0.5, 0.5, 0.2965], ["Cu", "2c", 0.5, 0, 0.6567], ["O", "2c", 0.5, 0, 0.1614], ["S", "1a", 0, 0, 0.5071], ["S", "1b", 0.5, 0.5, 0.8286]], "relaxed_in": "r²SCAN", "starting_structure": "a calculated one from the Open Quantum Materials Database"}, "values": {"bulk_modulus_GPa": 88.3, "shear_modulus_GPa": 36.3, "young_modulus_GPa": 95.8, "poisson_ratio": 0.32, "elastically_stable": true, "elastic_constants_GPa": {"C11": 172, "C12": 56.1, "C13": 60.9, "C33": 111, "C44": 26.8, "C66": 44.6}, "density_g_per_cm3": 7.18, "hydrostatic_bulk_modulus_GPa": 86.6, "bulk_modulus_bounds_GPa": [86.6, 90.1], "shear_modulus_bounds_GPa": [34.5, 38.1], "universal_anisotropy_index": 0.56, "bulk_over_shear_modulus": 2.43, "young_moduli_along_x_y_z_GPa": [135, 135, 78.0], "linear_compressibilities_along_x_y_z_per_TPa": [2.79, 2.79, 5.98], "longitudinal_sound_speed_km_per_s": 4.36, "transverse_sound_speed_km_per_s": 2.25, "mean_sound_speed_km_per_s": 2.52, "debye_temperature_K": 294, "minimum_lattice_thermal_conductivity_W_per_m_K": 0.76}, "ground_state": {"method": "r²SCAN", "program": "dft", "energy_above_hull_meV_per_atom": 2, "magnetic_order": "none"}, "run_times": {"this_property": ["r²SCAN relaxation in a fixed cell for the elastic constants, 4 runs (8 atoms, 384 k-points): from 24 s (5 steps) to 50 s (6 steps) on 16 vCPUs (AMD EPYC), summing to 2.3 min.", "r²SCAN relaxation in a fixed cell for the elastic constants (8 atoms, 384 k-points, 1 step): 23 s on 4 vCPUs (AMD EPYC).", "r²SCAN single point for the elastic constants (8 atoms, 384 k-points): 17 s on 4 vCPUs (AMD EPYC).", "Together these used 39 vCPU-minutes."]}}